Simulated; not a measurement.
{"formula": "ScTiSi", "space_group": "P-62m", "property": "plasma frequency and Fermi velocity", "method": {"name": "r²SCAN", "program": "The DFT code and BoltzTraP2 26.3.1", "known_error": "In our tests on 28 metals, its plasma frequencies missed the measured ones by 13% in the median and were mostly too high, most of all in the magnets Fe and FeSn, at 1.7 and 2.6 times the measured."}, "notes": ["BoltzTraP2 interpolated the bands from 126 irreducible k-points. The sums over the Fermi surface are at 300 K, without spin–orbit coupling. The plasma frequency is Drude's, unscreened. All electrons are taken to have one mean free path λ, which isn't calculated. Correlations that make electrons heavier are left out.", "These are the figures of the magnetic order that is given, and can change much with that order.", "The remaining notes are on the crystal's structure and ground state.", "r²SCAN can give a metal moments that are too large, or that the real one lacks, and can choose the wrong order."], "caution": "The crystal's structure or ground state is in some doubt; see the notes after the results.", "structure": {"cell": {"a": 6.976, "c": 3.836}, "sites": [["Sc", "3f", 0.4077, 0, 0], ["Ti", "3g", 0.753, 0, 0.5], ["Si", "1a", 0, 0, 0], ["Si", "2d", "1/3", "2/3", 0.5]], "relaxed_in": "r²SCAN", "starting_structure": "a calculated one from the Alexandria database"}, "values": {"plasma_frequency_eV": 1.94, "rms_fermi_velocity_1e5_m_per_s": 1.86, "resistivity_times_mean_free_path_1e-16_ohm_m2": 29.1, "lowest_plasma_frequency_eV": 1.93, "highest_plasma_frequency_eV": 1.96, "resistivity_times_mean_free_path_along_best_axis_1e-16_ohm_m2": 28.6, "resistivity_times_mean_free_path_along_worst_axis_1e-16_ohm_m2": 30.1, "spin_polarisation_of_current_percent": 40}, "ground_state": {"method": "r²SCAN", "program": "dft", "energy_above_hull_meV_per_atom": 65, "magnetic_order": "ferromagnetic"}, "notes_on_the_results": {"notes": ["The plasma frequency is 1.93 eV in the ab plane and 1.96 along c, with a root mean square of 1.94.", "The resistivity times λ is 28.6 × 10⁻¹⁶ Ω m² in the ab plane and 30.1 along c, with a harmonic mean of 29.1.", "The mean plasma frequency is 1.62 eV for the majority spin and 1.06 eV for the minority spin, which add in squares. In these sums the two spins have 0.24 and 0.51 states per eV and atom, with root-mean-square velocities of 2.77 and 1.23 × 10⁵ m/s. With one relaxation time, the current's spin polarisation is 40%, in favour of the majority spin.", "The remaining notes are on the crystal's structure and ground state.", "The crystal lies 65 meV per atom above another structure of this formula, one built by analogy with a form of LuTiSi, in space group P4/nmm."]}, "run_times": {"this_property": ["r²SCAN single point with band energies, 3 runs (9 atoms, 672 k-points, spin-polarised): from 16 s (bands at 126 k-points) to 25 s (bands at 320 k-points) on 16 vCPUs, summing to 63 s.", "BoltzTraP2, band interpolation and Boltzmann transport, 2 runs (9 atoms, 13 bands): 6 s (56 irreducible k-points) and 6 s (126 irreducible k-points) on 4 vCPUs (AMD EPYC).", "Together these used 18 vCPU-minutes."]}}